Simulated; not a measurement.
{"formula": "C10H18AuClCuN4O4", "space_group": "C222_1", "property": "relaxed structure and formation energy", "method": {"name": "r²SCAN+rVV10", "program": "dft", "known_error": "On molecular and organic crystals with hydrogen in our tests, none with a Hubbard U, it put 14 formation energies 0.1 eV per atom below their measured enthalpies, and made volumes 5% too small, on average. Its competing phases and elements may have used any of our builds. Put on one zero, their energies agreed within 0.13 meV per atom in nine of ten, but about one magnetic run in fifty ended in another state."}, "notes": ["The values with spin–orbit coupling rest on a further run, with no atom moved and the spins started along c. All the others leave it out.", "The hull is built from a list of measured and predicted phases of these elements, in the same method. Most of those were relaxed by a learned potential and then loosely by DFT, which in a few left the potential's cell as it was.", "In our tests the cohesive energies of 22 transition metals missed by 0.4 eV per atom on average, and a compound carries its elements' errors in proportion.", "The formation energy leaves out zero-point energy, which matters with so much hydrogen, and in our tests those of compounds rich in N–H bonds lay 0.06 to 0.19 eV per atom below their measured enthalpies.", "An organic compound can lie far above the hull and still keep, since its bonds change only over high barriers.", "The groups are judged by their atoms' distances, and leave out bonds to metals.", "A label such as N1 counts that element's sites, in the structure's order.", "Our list of phases has no other structure of this formula, so none was compared.", "r²SCAN binds monovalent Cu in oxides too weakly against divalent Cu and the metal, by about 0.1 eV for each Cu atom in our test against measurement. So it makes Cu₂O unstable against CuO and Cu, though the real one is stable.", "Without a U, the gap in r²SCAN+rVV10 of a compound with moments on an open d shell can be several times too narrow.", "r²SCAN+rVV10 can choose the wrong magnetic order, or give one to a crystal that really has none."], "caution": "Some of these results are doubtful; see the notes after them.", "values": {"formation_energy_eV_per_atom": -0.108, "energy_above_hull_meV_per_atom": 423, "cohesive_energy_eV_per_atom": 4.18, "band_gap_eV": 1.81, "gap_is_direct": true, "least_direct_gap_eV": 1.81, "density_g_per_cm3": 2.38, "volume_Å3_per_atom": 9.92, "magnetic_order": "antiferromagnetic", "kind_of_order_is_decided_in_this_method": false, "net_moment_μB_per_formula_unit": 0.0, "formation_energy_with_spin_orbit_eV_per_atom": -0.107, "band_gap_with_spin_orbit_eV": 1.8, "covalent_groups_of_non_metals_per_formula_unit": {"CN": 2, "C8H18N2": 1, "ClO4": 1}, "dimensions_of_bonding": 2, "is_polar": false, "nearest_neighbours_Å": {"N–H": 1.02, "H–C": 1.08, "N–C": 1.16, "O–Cl": 1.45, "N–Cu": 1.95, "Au–C": 1.96}, "neighbours": {"N1": "1 C at 1.16 Å and 1 Cu at 1.95 Å (C–N–Cu 170°)", "N2": "1 H at 1.02 Å, 2 C at 1.47 and 1.48 Å (C–N–C 113°) and 1 Cu at 2.04 Å", "H1, H2, H3, H4, H6, H7, H8 and H9": "1 C at 1.08 to 1.10 Å", "H5": "1 N at 1.02 Å, facing 1 O at 2.02 Å (N–H···O 160°)", "Cu": "4 N (2 at 1.95 and 2 at 2.04 Å) and 2 O at 2.44 Å [CuN₄O₂ octahedron, uneven bonds, angles 85 to 94°]", "Au": "2 C at 1.96 Å (180° apart)", "C1": "1 N at 1.16 Å and 1 Au at 1.96 Å (N–C–Au 179°)", "C2 and C3": "2 H at 1.09 to 1.10 Å (107° apart) and 2 C at 1.52 to 1.53 Å (C–C–C 111°)", "C4": "1 H at 1.10 Å, 1 N at 1.48 Å and 2 C at 1.52 Å", "C5": "3 H (1 at 1.08 and 2 at 1.09 Å) and 1 N at 1.47 Å", "O1": "1 Cl at 1.45 Å", "O2": "1 Cl at 1.45 Å and 1 Cu at 2.44 Å (Cl–O–Cu 136°)", "Cl": "4 O at 1.45 Å"}, "lowest_mixture_of_other_formulas": [{"formula": "NH3·H2O", "space_group": "Pbca", "share_of_atoms": 0.269, "formation_energy_eV_per_atom": -0.675}, {"formula": "C", "share_of_atoms": 0.237}, {"formula": "(NH4)2CO3·H2O", "space_group": "Pnma", "share_of_atoms": 0.218, "formation_energy_eV_per_atom": -0.855, "structure_is_from": "OQMD"}, {"formula": "NH4Cl", "space_group": "P-43m", "share_of_atoms": 0.154, "formation_energy_eV_per_atom": -0.706, "structure_is_from": "the Materials Project"}, {"formula": "NH4CH2O2N", "space_group": "Ibam", "share_of_atoms": 0.07, "formation_energy_eV_per_atom": -0.731, "structure_is_from": "the Materials Project"}, {"formula": "CuAu", "space_group": "P4/mmm", "share_of_atoms": 0.051, "formation_energy_eV_per_atom": -0.055, "structure_is_from": "the Materials Project"}], "energy_above_that_mixture_meV_per_atom": 423}, "structure": {"cell": {"a": 7.033, "b": 17.453, "c": 12.605}, "sites": [["N", "8c", 0.0143, 0.1468, 0.1415], ["N", "8c", 0.0188, 0.3125, 0.1417], ["H", "8c", 0.0372, 0.2447, 0.4926], ["H", "8c", 0.0389, 0.3442, 0.5182], ["H", "8c", 0.0436, 0.4557, 0.4452], ["H", "8c", 0.01, 0.4205, 0.8482], ["H", "8c", 0.1625, 0.3153, 0.1294], ["H", "8c", 0.1754, 0.4553, 0.1233], ["H", "8c", 0.1947, 0.4683, 0.6966], ["H", "8c", 0.1961, 0.3832, 0.3011], ["H", "8c", 0.2305, 0.3014, 0.4479], ["Cu", "4b", 0, 0.2262, 0.25], ["Au", "4a", 0.0119, 0, 0], ["C", "8c", 0.0123, 0.0928, 0.0882], ["C", "8c", 0.0202, 0.4563, 0.1338], ["C", "8c", 0.0392, 0.4716, 0.6938], ["C", "8c", 0.0403, 0.3846, 0.3059], ["C", "8c", 0.0774, 0.3001, 0.4607], ["O", "8c", 0.0567, 0.1758, 0.6617], ["O", "8c", 0.1576, 0.2725, 0.7819], ["Cl", "4b", 0, 0.7757, 0.25]], "relaxed_in": "r²SCAN+rVV10", "before_relaxation": {"source": "a measured one from the Crystallography Open Database", "space_group": "C222_1", "cell": {"a": 7.241, "b": 17.253, "c": 12.983}, "sites": [["N", "8c", 0.0096, 0.1446, 0.1439], ["N", "8c", 0.0231, 0.3126, 0.1459], ["H", "8c", 0.0165, 0.2512, 0.4858], ["H", "8c", 0.0251, 0.3449, 0.5023], ["H", "8c", 0.0295, 0.4586, 0.4307], ["H", "8c", 0.0323, 0.4238, 0.8397], ["H", "8c", 0.1491, 0.3178, 0.1338], ["H", "8c", 0.1655, 0.4569, 0.1324], ["H", "8c", 0.1661, 0.4627, 0.6904], ["H", "8c", 0.1723, 0.3865, 0.3034], ["H", "8c", 0.1981, 0.2998, 0.4484], ["Cu", "4b", 0, 0.2263, 0.25], ["Au", "4a", 0.0115, 0, 0], ["C", "8c", 0.0098, 0.0917, 0.0902], ["C", "8c", 0.028, 0.4583, 0.1394], ["C", "8c", 0.029, 0.4688, 0.695], ["C", "8c", 0.0342, 0.3863, 0.3054], ["C", "8c", 0.0606, 0.3012, 0.4558], ["O", "8c", 0.0476, 0.1768, 0.665], ["O", "8c", 0.1541, 0.2721, 0.7764], ["Cl", "4b", 0, 0.7751, 0.25]]}}, "measured": ["Measured at 293 K: a = 7.241 Å, b = 17.253 Å and c = 12.983 Å (Geisheimer et al., CrystEngComm, 2007; COD 7203094). The relaxed volume is 4.6% smaller. In the measured cell, the relaxed fractional coordinates put every atom but H within 0.14 Å of its measured place, and every H within 0.25 Å. A measured place of H is often rough, above all where it was found with X-rays, which hardly see H and put it too near the atom that it is bonded to."], "notes_on_the_results": {"notes": ["DFT reaches this structure both by itself and after a learned potential has taken the relaxation's first steps. No distortion of lower symmetry was looked for, except any that an order of spins or orbitals brings, so the crystal may be unstable against one.", "Through its 4 N and 2 O, Cu shares corners with 2 Cl. Through its 4 O, Cl shares corners with 2 Cu. That count leaves out Au and C.", "The strongest bonds, judged by their lengths, form layers, and the shortest contact between those is H–H at 2.07 Å. Between atoms other than H it is C–O at 3.34 Å.", "The formation energy is relative to N₂ molecules, H₂ molecules, fcc Cu, fcc Au, graphite, O₂ molecules and Cl₂ molecules.", "The magnetic order is undecided, since the lowest states are too close to rank with confidence. The spins lie 7.0 Å or more apart and hardly couple, so they would be paramagnetic at all but the lowest temperatures.", "The gap depends on the order: in r²SCAN+rVV10 and on the same k-points, another state, with a net moment of 1.0 μB per formula unit, has a gap that is 0.09 eV narrower.", "The band gap is direct, at the zone-boundary point k = (0, 0, 0.5). The valence bands are as high at the zone-boundary point k = (0.5, 0.5, 0), to within 0.01 eV. Here k is in the reciprocal axes of the conventional cell."]}, "run_times": {"relaxation_and_ground_state": ["The learned potential PET-MAD, first guess at the structure, which DFT may not use (78 atoms): 41 s on 4 vCPUs (AMD EPYC).", "r²SCAN+rVV10 single point, 14 runs: from 12 s (78 atoms, 12 k-points, light settings) to 42 s (156 atoms, 12 k-points, spin-polarised, light settings) on 16 vCPUs (AMD EPYC), summing to 6.2 min.", "r²SCAN+rVV10 relaxation, 4 runs (78 atoms, spin-polarised): from 60 s (12 k-points, 8 steps) to 97 s (72 k-points, 2 steps) on 16 vCPUs (AMD EPYC), summing to 5.0 min.", "r²SCAN+rVV10 single point with band energies, 3 runs (78 atoms, spin-polarised): from 34 s (12 k-points, bands at 9 k-points) to 4.1 min (72 k-points, bands at 54 k-points) on 16 vCPUs (AMD EPYC), summing to 7.9 min.", "r²SCAN+rVV10+SOC single point with band energies (78 atoms, 12 k-points, bands at 9 k-points): 67 s on 16 vCPUs (AMD EPYC).", "Together these used 5.4 vCPU-hours."]}}